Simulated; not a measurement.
{"formula": "Hf2SeS3", "space_group": "P-3m1", "property": "Seebeck coefficient against doping and temperature", "of": {"carriers": "holes"}, "method": {"name": "Boltzmann equation at a constant relaxation time, on HSE06's bands with spin–orbit coupling, as our own script fitted them to its levels and r²SCAN's", "program": "The DFT code and BoltzTraP2 26.3.1", "known_error": "In our only tests with gaps over 1 eV in r²SCAN, on three oxides and TiCoSb, whose gaps reach 2.2 eV, it fell short of all 14 measured coefficients, typically by a third."}, "notes": ["BoltzTraP2 interpolated the bands from 142 k-points that symmetry leaves distinct, and misses further points near the edges by about 2 meV.", "Each mass is that of one parabolic band with as many holes and the same conductivity or Seebeck coefficient.", "The values without an axis are for grains of all orientations side by side.", "While one sign of carrier conducts, the coefficient depends on how the relaxation time changes with energy, and not on its length. The second set of values has scattering in proportion to the density of states, which in doped crystals missed measurements by more, nearly always falling short, and sometimes had the wrong sign.", "The highest power factor is sought among the dopings of 10¹⁷ to 10²¹ per cm³ that give the coefficient the carriers' own sign, and leave the Fermi level within 0.5 eV of the gap.", "Doping only moves the Fermi level in the static crystal's bands, which is crude at 10²¹ per cm³. Phonon drag and polarons are left out, and whether the crystal can be so doped or so heated isn't calculated."], "caution": "Some of these results are doubtful; see the notes after them.", "structure": {"cell": {"a": 7.316, "c": 5.995}, "sites": [["Hf", "1a", 0, 0, 0], ["Hf", "3e", 0.5, 0, 0], ["Se", "2d", "1/3", "2/3", 0.2693], ["S", "6i", 0.1669, 0.8331, 0.7631]], "relaxed_in": "r²SCAN+rVV10", "starting_structure": "a calculated one from the Alexandria database"}, "values": {"net_doping_per_cm3": [1e+18, 1e+19, 1e+20, 1e+21], "seebeck_coefficient_microvolt_per_K": {"300 K": [560, 363, 178, 43], "600 K": [645, 447, 253, 84], "900 K": [691, 493, 297, 115]}, "seebeck_coefficient_with_scattering_by_density_of_states_microvolt_per_K": {"300 K": [490, 297, 136, 27], "600 K": [598, 400, 212, 55], "900 K": [647, 450, 256, 79]}, "seebeck_coefficient_by_axis_microvolt_per_K": {"a": {"300 K": [564, 368, 186, 47], "600 K": [656, 458, 263, 92], "900 K": [702, 505, 308, 124]}, "c": {"300 K": [555, 358, 169, 34], "600 K": [630, 432, 237, 67], "900 K": [672, 474, 277, 96]}}, "conductivity_over_relaxation_time_1e18_per_ohm_m_s": {"300 K": [0.041, 0.41, 4.0, 36], "600 K": [0.039, 0.39, 3.9, 35], "900 K": [0.037, 0.37, 3.6, 33]}, "conductivity_over_relaxation_time_by_axis_1e18_per_ohm_m_s": {"a": {"300 K": [0.034, 0.34, 3.4, 35], "600 K": [0.034, 0.34, 3.5, 34], "900 K": [0.034, 0.34, 3.4, 33]}, "c": {"300 K": [0.055, 0.55, 5.4, 37], "600 K": [0.048, 0.48, 4.7, 35], "900 K": [0.042, 0.42, 4.1, 32]}}, "undoped_seebeck_coefficient_microvolt_per_K": {"900 K": 51}, "undoped_seebeck_coefficient_with_scattering_by_density_of_states_microvolt_per_K": {"900 K": -273}, "undoped_seebeck_coefficient_by_axis_microvolt_per_K": {"a": {"900 K": -153}, "c": {"900 K": 718}}, "undoped_conductivity_over_relaxation_time_1e18_per_ohm_m_s": {"900 K": 0.0012}, "undoped_conductivity_over_relaxation_time_by_axis_1e18_per_ohm_m_s": {"a": {"900 K": 0.0014}, "c": {"900 K": 0.00083}}, "undoped_carriers_of_each_sign_per_cm3": {"900 K": 1.7e+16}, "fermi_level_below_the_valence_band_top_eV": {"300 K": [-0.1, -0.04, 0.04, 0.22], "600 K": [-0.26, -0.14, -0.01, 0.21], "900 K": [-0.43, -0.26, -0.07, 0.19]}, "conductivity_mass_in_electron_masses": {"300 K": [0.69, 0.69, 0.7, 0.79], "600 K": [0.72, 0.72, 0.73, 0.81], "900 K": [0.77, 0.77, 0.77, 0.85]}, "seebeck_mass_in_electron_masses": {"300 K": [1.7, 1.7, 1.7, 1.4], "600 K": [1.6, 1.6, 1.6, 1.5], "900 K": [1.5, 1.5, 1.5, 1.4]}, "highest_power_factor_over_relaxation_time_1e10_W_per_m_K2_s": {"300 K": 13, "600 K": 31, "900 K": 48}, "doping_at_that_power_factor_per_cm3": {"300 K": 2e+20, "600 K": 3e+20, "900 K": 5e+20}, "seebeck_coefficient_at_that_power_factor_microvolt_per_K": {"300 K": 140, "600 K": 155, "900 K": 162}, "gap_of_these_bands_eV": 1.44}, "ground_state": {"method": "r²SCAN+rVV10", "program": "dft", "energy_above_hull_meV_per_atom": 3, "magnetic_order": "none"}, "notes_on_the_results": {"notes": ["The bands are r²SCAN's, corrected by a fit to HSE06's own levels at 36 k-points. Near the edges the fit misses a point that is left out of it by about 2 meV, on average.", "The bands have a gap of 1.44 eV, against a gap of 1.00 eV in r²SCAN with spin–orbit coupling.", "Within 0.3 eV of their top, the valence bands have maxima at Γ (one valley, shared by 2 bands).", "The undoped values hang on the gap, and the coefficient above all on the assumption that electrons and holes have the same relaxation time. At 900 K the two sets disagree even in its sign, so the bands alone don't settle it. At 900 K they hold only for a perfect crystal, since a real one's defects can outnumber so few carriers. At 300 and 600 K the gap is too wide for the sums to give them.", "The remaining notes are on the crystal's structure and ground state.", "At its size, the gap in r²SCAN+rVV10 is typically 20 to 40% too narrow, by our tests, and can be under half the real one."]}, "run_times": {"this_property": ["r²SCAN single point, 2 runs (12 atoms): 13 s (48 k-points) and 13 s (175 k-points) on 4 vCPUs (AMD EPYC).", "r²SCAN single point with band energies, 2 runs (12 atoms, 48 k-points): 14 s (bands at 26 k-points) and 22 s (bands at 56 k-points) on 4 vCPUs (AMD EPYC).", "r²SCAN+SOC single point with band energies, 6 runs (12 atoms, 48 k-points): from 11 s (bands at 6 k-points) to 34 s (bands at 77 k-points) on 16 vCPUs (AMD EPYC), summing to 1.9 min.", "Gaussian-process model of a hybrid's correction to the bands, 3 runs: 1 to 2 s each on 4 vCPUs (Intel Xeon), summing to 4 s.", "HSE06+SOC single point with band energies, 3 runs (12 atoms, 18 k-points, light settings): from 92 s (bands at 9 k-points) to 2.2 min (bands at 12 k-points) on 32 vCPUs (AMD EPYC), summing to 5.3 min.", "BoltzTraP2, band interpolation and Boltzmann transport (12 atoms, 9 bands, 142 irreducible k-points): 3 s on 4 vCPUs (Intel Xeon).", "BoltzTraP2, band interpolation and search for valleys (12 atoms, 9 bands, 142 irreducible k-points): 2 s on 4 vCPUs (Intel Xeon).", "Together these used 3.4 vCPU-hours."]}}